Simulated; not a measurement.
{"formula": "BaTeO4", "space_group": "I4_1/a", "property": "elastic stiffness", "method": {"name": "r²SCAN, from the stresses under strains of about 1% with the atoms relaxed, at 0 K", "program": "dft", "known_error": "In our tests of r²SCAN on semiconductors and insulators without moments, the bulk modulus was typically 6% from the measured one (167 crystals), and the shear modulus 4%, mostly too high (57)."}, "notes": ["The constants are the independent ones, in Voigt's notation, with x along a and y in the plane of a and b.", "The first three moduli are a polycrystal's, as Hill's means of Reuss's and Voigt's bounds, and they give the sound speeds and the Debye temperature. The hydrostatic bulk modulus is a single crystal's, in the limit of zero pressure. The minimum conductivity is Cahill's estimate of what vibrations alone would carry in the same solid fully disordered, at high temperature, and isn't the crystal's.", "An elastically stable crystal can still have unstable vibrations.", "The values leave out spin–orbit coupling.", "The remaining notes are on the crystal's structure and ground state.", "The gap in r²SCAN is typically 20 to 30% too narrow, by our tests."], "structure": {"origin_choice": 2, "cell": {"a": 5.698, "c": 12.598}, "sites": [["Ba", "4a", 0, 0.25, 0.125], ["Te", "4b", 0, 0.25, 0.625], ["O", "16f", 0.1354, 0.0192, 0.7044]], "relaxed_in": "r²SCAN", "starting_structure": "a calculated one from the Open Quantum Materials Database"}, "values": {"bulk_modulus_GPa": 62.7, "shear_modulus_GPa": 26.2, "young_modulus_GPa": 69.0, "poisson_ratio": 0.32, "elastically_stable": true, "elastic_constants_GPa": {"C11": 101, "C12": 59.4, "C13": 42.1, "C33": 83.0, "C44": 27.4, "C66": 38.3, "C16": -12.7}, "density_g_per_cm3": 5.34, "hydrostatic_bulk_modulus_GPa": 61.8, "bulk_modulus_bounds_GPa": [61.8, 63.6], "shear_modulus_bounds_GPa": [24.4, 28.0], "universal_anisotropy_index": 0.78, "bulk_over_shear_modulus": 2.39, "young_moduli_along_x_y_z_GPa": [51.8, 51.8, 60.9], "linear_compressibilities_along_x_y_z_per_TPa": [4.19, 4.19, 7.8], "longitudinal_sound_speed_km_per_s": 4.28, "transverse_sound_speed_km_per_s": 2.22, "mean_sound_speed_km_per_s": 2.48, "debye_temperature_K": 287, "minimum_lattice_thermal_conductivity_W_per_m_K": 0.73}, "ground_state": {"method": "r²SCAN", "program": "dft", "energy_above_hull_meV_per_atom": 56, "magnetic_order": "none"}, "notes_on_the_results": {"notes": ["The remaining notes are on the crystal's structure and ground state.", "The crystal lies 56 meV per atom above another structure of this formula, one from the Materials Project in space group Pbcn."]}, "run_times": {"this_property": ["r²SCAN relaxation in a fixed cell for the elastic constants, 5 runs (12 atoms, 5×5×5 k-mesh): from 5 s (1 step) to 41 s (5 steps) on 16 vCPUs, summing to 87 s."]}}